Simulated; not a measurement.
{"formula": "Mn2Co3Ga", "space_group": "Cmmm", "property": "altermagnetism and spin splitting", "method": {"name": "r²SCAN", "program": "dft", "known_error": "Its classing of a given order agreed with a second analysis for all 137 antiferromagnets in our tests, so it is as sure as the calculated order and structure."}, "notes": ["These values belong to the calculated collinear order, which may well not be the real one, and another order would have others.", "The remaining notes are on the crystal's structure and ground state.", "r²SCAN puts the magnetic metals Cr, Fe and Co too low in energy beside many of their compounds, so one that has been made can seem unstable, most of all where that element is among its competing phases.", "r²SCAN can give a metal moments that are too large, or that the real one lacks, and can choose the wrong order.", "r²SCAN's large moments on Mn made several metals' volumes over 5% too large in our tests."], "caution": "The crystal's structure or ground state is in some doubt; see the notes after the results.", "structure": {"cell": {"a": 4.021, "b": 12.115, "c": 5.814}, "sites": [["Mn", "2a", 0, 0, 0], ["Mn", "2d", 0, 0, 0.5], ["Mn", "4i", 0, 0.3373, 0], ["Co", "4l", 0, 0.5, 0.2441], ["Co", "8n", 0, 0.1696, 0.2482], ["Ga", "4j", 0, 0.3404, 0.5]], "relaxed_in": "r²SCAN", "starting_structure": "a calculated one from the Alexandria database"}, "values": {"is_altermagnet": false, "largest_spin_moment_within_a_sphere_μB": 3.3}, "ground_state": {"method": "r²SCAN", "program": "dft", "energy_above_hull_meV_per_atom": 45, "magnetic_order": "antiferromagnetic"}, "notes_on_the_results": {"notes": ["In the calculated order, spins are parallel out to 2.48 Å, and opposed in all of the Co2–Mn3 pairs at 2.49 Å and in none of the Co1–Mn2 pairs at 2.50 Å. An element's sites are numbered as they come in the structure. The real crystal's pattern can be another.", "It isn't an altermagnet, since a translation takes one spin's atoms to the other's, which makes the two spins' bands the same at every k-point. None of the orders that were searched is one.", "The remaining notes are on the crystal's structure and ground state.", "Another structure of this formula, one built by analogy with a form of Fe₂Co₃Ga, in space group P-3m1, lies 20 meV per atom below the crystal."]}}